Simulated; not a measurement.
{"formula": "Sr2Zn3Ga4Ge", "space_group": "P-4m2", "property": "orbital make-up of the electronic states", "method": {"name": "r²SCAN, with Löwdin's projections of the states", "program": "our DFT code", "known_error": "In our tests on 61 crystals, our DFT code and VASP agreed within 0.05 eV on a centre and 1 point on a share nine times in ten, but another choice of orbitals often changes a share by 10 to 60% of itself, and typically moves a centre by 0.1 eV, or by 0.3 for an early metal's d and 0.7 for a metal's p."}, "notes": ["Our DFT code projects the states on free atoms' orbitals, made orthogonal by Löwdin's method, and our own script averages over energy, so counts and shares are approximate.", "A shell's centre is the mean energy of the middle 80% of its filled states, over all its element's atoms, and its marks are the means around their 10% and 90% points. Its count includes its share of the bonds, so a formally empty shell has one too.", "In our tests against measurement (in arXiv:1505.05245 and arXiv:2007.11150), r²SCAN put the d states of Zn and Cd 1.6 to 3.2 eV too high.", "Energies are from the Fermi level, and states are counted down to −17 eV. A shell may have gaps between its marks, so its centre is a mean and needn't be a level. Weight in a distant band can pull a mark far out, and the centre too.", "Densities of states are of both spins, and are converged to about 5%, except beside narrow peaks and in dips. Those at the Fermi level are averaged over about 0.1 eV, so beside a steep edge they take in its tail.", "The rest of the states lies in shells that aren't named, such as most elements' outer s, or in no orbital, as between the atoms. Most metals' empty p shells aren't projected on, so their neighbours' counts and shares take in part of that weight.", "The empty d shell of Sr is projected on for the shares, and not for the counts.", "The d shell of Sr is wide enough to take in part of the neighbours' states, so its weight at the Fermi level can be too high."], "structure": {"cell": {"a": 4.331, "c": 10.878}, "sites": [["Sr", "2g", 0, 0.5, 0.2501], ["Zn", "1a", 0, 0, 0], ["Zn", "2g", 0, 0.5, 0.6323], ["Ga", "1c", 0.5, 0.5, 0.5], ["Ga", "1d", 0, 0, 0.5], ["Ga", "2g", 0, 0.5, 0.8638], ["Ge", "1b", 0.5, 0.5, 0]], "relaxed_in": "r²SCAN", "starting_structure": "a calculated one from the Alexandria database"}, "values": {"filled_shells": {"Zn 3d": {"electrons_per_atom": 9.9, "centre_eV": -7.55, "lower_mark_eV": -7.9, "upper_mark_eV": -7.3}, "Ga 4s": {"electrons_per_atom": 1.4, "centre_eV": -6.23, "lower_mark_eV": -9.5, "upper_mark_eV": -2.2}, "Ga 4p": {"electrons_per_atom": 2.8, "centre_eV": -2.77, "lower_mark_eV": -7.4, "upper_mark_eV": -0.5}, "Ge 4s": {"electrons_per_atom": 1.4, "centre_eV": -8.64, "lower_mark_eV": -10.9, "upper_mark_eV": -3.1}, "Ge 4p": {"electrons_per_atom": 3.0, "centre_eV": -3.63, "lower_mark_eV": -7.7, "upper_mark_eV": -1.0}}, "states_at_the_fermi_level_per_eV_per_atom": 0.32, "mean_states_per_eV_per_atom_in_ranges_from_the_fermi_level": {"−1.5 to 0 eV": 0.41, "−0.3 to 0 eV": 0.35, "0 to 0.3 eV": 0.28, "0 to 1.5 eV": 0.24}, "shares_at_the_fermi_level_percent": {"Ga 4p": 50, "Sr 4d": 20, "Ge 4p": 7, "Ga 4s": 6, "Ge 4s": 2, "Zn 3d": 1, "the rest": 14}, "states_at_the_fermi_level_per_eV_per_atom_of_its_element": {"Sr 4d": 0.32, "Zn 3d": 0.013, "Ga 4s": 0.046, "Ga 4p": 0.4, "Ge 4s": 0.068, "Ge 4p": 0.24}}, "ground_state": {"method": "r²SCAN", "program": "our DFT code", "energy_above_hull_meV_per_atom": 54, "magnetic_order": "none"}, "notes_on_the_results": {"notes": ["Within 1.5 eV of the Fermi level the density of states, per eV and atom and averaged over about 0.1 eV, is highest (0.54) at −1.45 eV. It stays above half of that from −2.88 to +0.42 eV, which reaches beyond those 1.5 eV. Within 1.5 eV of the Fermi level it is lowest (0.15) at +0.75 eV."]}, "run_times": {"this_property": ["Our DFT code, r²SCAN single point with density of states, 2 runs (10 atoms, 256 k-points, 1,350-point k-mesh for the density of states): 28 to 31 s each on 16 vCPUs (AMD EPYC).", "Of these, the runs added for the analysis of the shells (methods run: r²SCAN) used 7.5 vCPU-minutes.", "Of these, the runs added for the analysis of the Fermi level (methods run: r²SCAN) used 8.3 vCPU-minutes.", "A calculation may also rest on runs that weren't added for it."]}}